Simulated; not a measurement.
{"material": "ZrO2 with La on 6.25% of the cation sites and F on 3.12% of the anion sites, stress-free", "wanted": "its permittivity, stiffness and piezoelectric constants", "series": ["Fluorite oxides with 2 La on cation sites and 2 F on anion sites, in a cell of 32 formula units, stress-free: the host changes", "ZrO2 with 2 X on cation sites and 2 F on anion sites, in a cell of 32 formula units, stress-free: the element X changes", "ZrO2 with n La on cation sites and n F on anion sites, in a cell of 32 formula units, stress-free: the number n changes", "ZrO2 with 2 La on cation sites and 2 X on anion sites, in a cell of 32 formula units, stress-free: the element X changes"], "method": "Plane-wave PAW DFT in our DFT code, at 0 K, in a neutral periodic cell of 32 formula units, Zr30La2O62F2, with a smooth cutoff centred at 570 eV (510 in HSE06). Structures were searched with the learned potential PET-MAD, and relaxed on the forces of r²SCAN+rVV10. The cations are in one fixed quasi-random arrangement. Vacancies and guest anions are on the lowest sites that a search of each stress-free phase found. The search for the tetragonal phase leans against forms in which Hf and Zr lose their eighth bond, so such a form can lie lower. The cell's edges are relaxed and its angles held, but for the monoclinic one. Values in r²SCAN, PBEsol, LDA and HSE06 are each relaxed again in that functional, on its own lattice. Gaps are between the last filled and the first empty level on four k-points that include Γ, after a search for lower electronic states. Optical permittivities and Born charges are by perturbation theory, on k-points that our DFT code refines. The ions' harmonic response, the stiffness and the Berry phases are by finite differences on the k-point (¼, ¼, ¼), and in HSE06 on those four points.", "definitions": "Permittivities are relative and at fixed strain, stiffnesses are at fixed field, and piezoelectric constants are the proper ones. All are those of one domain, with no part from moving walls, hopping defects or a change of phase. Axes 1, 2 and 3 are x, y and z, which lie along or near each cell's a, b and c. In the polar phase a is the long axis, and c points along the polarisation as counted from the fluorite structure. The tetragonal phase has a cell like the fluorite's, and its fourfold axis is that of its largest shift, which is usually a. d33f is along c, with the plane across it clamped. A mean is a third of the trace. The effective polar frequency is that at which one vibration with all the Born charges' strength would give the ions' part of the permittivity. The shifts are means along axis 3, for a field or a strain along it, and linearity is tested only there. Coordinations are Hoppe's effective ones.", "known_errors": ["Mean errors of r²SCAN+rVV10 against measurements at room temperature, with marks that were set beforehand: monoclinic and polar fluorites' static permittivity, 17% on 4 values (mark 25%); bulk yttria-stabilised zirconia's static permittivity, 21% on 4 values (mark 20%) and 44% on 1 change with doping, which misses; doped tetragonal and cubic films' static permittivity, 41% on 6 values (mark 25%), which misses; yttria-stabilised zirconia's optical permittivity, 9% on 1 value (mark 10%).", "For HfO2 and its alloys alone, the sizes were off by these amounts: static permittivity −31 to +145% (8 values).", "For ZrO2 and its alloys alone, the sizes were off by these amounts: static permittivity −11 to +27% (6 values); optical permittivity +9% (1 value).", "Laboratories differ by up to about half on these permittivities. Stiffnesses, piezoelectric constants, strained films and uncompensated vacancies weren't checked against measurements.", "Against denser k-meshes, in one or two doped cells, the semilocal permittivities, stiffnesses and e33 moved by 0.2% at most, and the shears' e by under 2%, but the one k-point splits tetragonal HfO2's two equal principal values by up to 6%.", "In 16 polar cells VASP, along our DFT code's patterns of shifts, differed on average by 2.9% in the ions' part of ε33, 3.7% in e33 and 0.6% in C33.", "In 3 doped hafnias, the standard deviation between two or three quasi-random arrangements was 0 to 2% in the monoclinic phase's mean static permittivity, 1 to 5% in the polar one's, 18 to 39% in the tetragonal one's and 7 to 43% in e33.", "In 5 doped zirconias, the standard deviation between two or three quasi-random arrangements was 0 to 1% in the monoclinic phase's mean static permittivity, 1 to 10% in the polar one's, 2 to 7% in the tetragonal one's and 3 to 32% in e33."], "phases": {"polar orthorhombic (Pca2₁)": {"mean_static_permittivity": {"r²SCAN+rVV10": 25.8, "r²SCAN": 26.7, "PBEsol": 27.2, "LDA": 25.4, "HSE06": 25.8}, "static_permittivity_11_22_33": {"r²SCAN+rVV10": [21.5, 27.5, 28.5], "r²SCAN": [21.9, 28.7, 29.5], "PBEsol": [22.7, 29.5, 29.4], "LDA": [21.3, 27.2, 27.6], "HSE06": [21.2, 27.7, 28.5]}, "mean_optical_permittivity": {"r²SCAN+rVV10": 4.95, "r²SCAN": 4.93, "PBEsol": 5.4, "LDA": 5.38, "HSE06": 4.59}, "e33_C_per_m2": {"r²SCAN+rVV10": -1.69, "r²SCAN": -1.51, "PBEsol": -1.55, "LDA": -1.77, "HSE06": -1.42}, "e31_C_per_m2": {"r²SCAN+rVV10": -1.73, "r²SCAN": -2.02, "PBEsol": -1.59, "LDA": -1.18, "HSE06": -2.13}, "e32_C_per_m2": {"r²SCAN+rVV10": -1.67, "r²SCAN": -1.67, "PBEsol": -1.56, "LDA": -1.45, "HSE06": -1.61}, "e15_C_per_m2": {"r²SCAN+rVV10": -0.26, "r²SCAN": -0.32, "PBEsol": -0.25, "LDA": -0.15, "HSE06": -0.36}, "e24_C_per_m2": {"r²SCAN+rVV10": 0.79, "r²SCAN": 0.78, "PBEsol": 0.83, "LDA": 0.84, "HSE06": 0.69}, "d33_pm_per_V": {"r²SCAN+rVV10": -3.0, "r²SCAN": -2.1, "PBEsol": -2.8, "LDA": -3.9, "HSE06": -1.8}, "d31_pm_per_V": {"r²SCAN+rVV10": -3.3, "r²SCAN": -5.0, "PBEsol": -3.0, "LDA": -1.0, "HSE06": -5.8}, "d32_pm_per_V": {"r²SCAN+rVV10": -2.2, "r²SCAN": -2.1, "PBEsol": -2.2, "LDA": -2.0, "HSE06": -1.7}, "d15_pm_per_V": {"r²SCAN+rVV10": -3.3, "r²SCAN": -4.6, "PBEsol": -3.5, "LDA": -1.8, "HSE06": -5.3}, "d24_pm_per_V": {"r²SCAN+rVV10": 9.8, "r²SCAN": 10.0, "PBEsol": 11.1, "LDA": 10.6, "HSE06": 8.4}, "d33f_pm_per_V": {"r²SCAN+rVV10": -4.8, "r²SCAN": -4.21, "PBEsol": -4.5, "LDA": -4.97, "HSE06": -3.81}, "C11_C22_C33_GPa": {"r²SCAN+rVV10": [335, 369, 359], "r²SCAN": [310, 366, 363], "PBEsol": [326, 359, 351], "LDA": [365, 379, 363], "HSE06": [301, 379, 378]}, "C23_C13_C12_GPa": {"r²SCAN+rVV10": [129, 106, 138], "r²SCAN": [128, 97, 125], "PBEsol": [129, 108, 137], "LDA": [139, 126, 158], "HSE06": [131, 92, 121]}, "C44_C55_C66_GPa": {"r²SCAN+rVV10": [81, 77, 111], "r²SCAN": [79, 71, 105], "PBEsol": [76, 72, 105], "LDA": [81, 81, 115], "HSE06": [82, 68, 105]}, "Hill_bulk_and_shear_moduli_GPa": {"r²SCAN+rVV10": [200, 98], "r²SCAN": [192, 95], "PBEsol": [198, 93], "LDA": [217, 99], "HSE06": [192, 96]}, "gap_eV": {"r²SCAN+rVV10": 4.38, "r²SCAN": 4.4, "PBEsol": 3.85, "LDA": 3.86, "HSE06": 5.56}, "lattice_constants_A": {"r²SCAN+rVV10": [5.308, 5.104, 5.13], "r²SCAN": [5.326, 5.115, 5.145], "PBEsol": [5.292, 5.094, 5.118], "LDA": [5.245, 5.059, 5.079], "HSE06": [5.311, 5.1, 5.13]}, "what_explains_them_in_r²SCAN+rVV10": {"volume_per_cation_site_A3": 34.75, "density_g_per_cm3": 6.04, "by_element": {"La": {"coordination": 6.9, "bond_A": 2.375, "bader_charge_e": 2.17, "mean_born_charge_e": 4.36, "shift_against_O_pm_per_MV_per_cm": 1.31, "shift_against_O_pm_per_percent_of_strain": -2.39}, "Zr": {"coordination": 6.7, "bond_A": 2.147, "bader_charge_e": 2.69, "mean_born_charge_e": 5.35, "shift_against_O_pm_per_MV_per_cm": 0.98, "shift_against_O_pm_per_percent_of_strain": -1.16}, "O": {"coordination": 3.3, "bond_A": 2.152, "bader_charge_e": -1.34, "mean_born_charge_e": -2.68}, "F": {"coordination": 2.8, "bond_A": 2.22, "bader_charge_e": -0.81, "mean_born_charge_e": -1.6, "shift_against_O_pm_per_MV_per_cm": -0.55, "shift_against_O_pm_per_percent_of_strain": 1.69}}, "largest_shear_stress_that_the_held_shape_leaves_GPa": 1.0, "anions'_mean_polar_shift_A": 0.274, "vacancies'_and_guest_anions'_sites": [{"what": "F", "bonded_sites": ["La", "Zr", "Zr"], "nearest_dopant_A": 2.2}, {"what": "F", "bonded_sites": ["La", "Zr", "Zr"], "nearest_dopant_A": 2.1}], "effective_polar_frequency_per_cm": 292, "ions'_part_of_the_permittivity_33": {"linear": 23.6, "between fields of ±1 MV/cm": 23.7}, "with_the_ions_clamped": {"e33_C_per_m2": 0.61, "C33_GPa": 412}, "ions'_part_of_e33_C_per_m2": {"linear": -2.31, "between strains of ±0.5%": -2.31}}}, "tetragonal (P4₂/nmc)": {"mean_static_permittivity": {"r²SCAN+rVV10": 47.7, "r²SCAN": 56.9, "PBEsol": 50.7, "LDA": 38.5, "HSE06": 54.1}, "static_permittivity's_principal_values": {"r²SCAN+rVV10": [20.1, 58.3, 64.8], "r²SCAN": [19.9, 70.1, 80.5], "PBEsol": [21.6, 61.7, 68.9], "LDA": [22.2, 46.2, 47.1], "HSE06": [20.2, 65.9, 76.1]}, "mean_optical_permittivity": {"r²SCAN+rVV10": 5.0, "r²SCAN": 4.96, "PBEsol": 5.46, "LDA": 5.47, "HSE06": 4.63}, "Hill_bulk_and_shear_moduli_GPa": {"r²SCAN+rVV10": [187, 67]}, "gap_eV": {"r²SCAN+rVV10": 4.54, "r²SCAN": 4.54, "PBEsol": 3.98, "LDA": 3.97, "HSE06": 5.69}, "lattice_constants_A": {"r²SCAN+rVV10": [5.235, 5.12, 5.138], "r²SCAN": [5.262, 5.132, 5.148], "PBEsol": [5.212, 5.106, 5.124], "LDA": [5.143, 5.067, 5.089], "HSE06": [5.24, 5.116, 5.131]}, "share_of_Hf_and_Zr_with_eight_bonds_of_those_that_vacancies_allow": {"r²SCAN+rVV10": 0.87, "r²SCAN": 0.87, "PBEsol": 0.87, "LDA": 0.87, "HSE06": 0.87}, "what_explains_them_in_r²SCAN+rVV10": {"volume_per_cation_site_A3": 34.43, "density_g_per_cm3": 6.097, "by_element": {"La": {"coordination": 7.8, "bond_A": 2.415, "bader_charge_e": 2.16, "mean_born_charge_e": 4.25, "shift_against_O_pm_per_MV_per_cm": 1.37}, "Zr": {"coordination": 6.6, "bond_A": 2.153, "bader_charge_e": 2.69, "mean_born_charge_e": 5.41, "shift_against_O_pm_per_MV_per_cm": 2.46}, "O": {"coordination": 3.3, "bond_A": 2.161, "bader_charge_e": -1.35, "mean_born_charge_e": -2.71}, "F": {"coordination": 2.7, "bond_A": 2.221, "bader_charge_e": -0.8, "mean_born_charge_e": -1.58, "shift_against_O_pm_per_MV_per_cm": -0.56}}, "largest_shear_stress_that_the_held_shape_leaves_GPa": 0.4, "anions'_mean_tetragonal_shift_along_a_b_c_A": [0.26, 0.0, 0.06], "vacancies'_and_guest_anions'_sites": [{"what": "F", "bonded_sites": ["La", "Zr", "Zr", "Zr"], "nearest_dopant_A": 2.1}, {"what": "F", "bonded_sites": ["Zr", "Zr", "Zr", "Zr"], "nearest_dopant_A": 4.2}], "effective_polar_frequency_per_cm": 205, "ions'_part_of_the_permittivity_33": {"linear": 59.1, "between fields of ±1 MV/cm": 58.7}}}, "monoclinic (P2₁/c)": {"mean_static_permittivity": {"r²SCAN+rVV10": 20.2, "r²SCAN": 20.7, "PBEsol": 21.0, "LDA": 19.8, "HSE06": 19.9}, "static_permittivity's_principal_values": {"r²SCAN+rVV10": [16.9, 20.9, 22.8], "r²SCAN": [17.4, 21.3, 23.3], "PBEsol": [17.6, 21.7, 23.8], "LDA": [16.5, 20.3, 22.4], "HSE06": [17.1, 20.4, 22.3]}, "mean_optical_permittivity": {"r²SCAN+rVV10": 4.8, "r²SCAN": 4.76, "PBEsol": 5.2, "LDA": 5.2, "HSE06": 4.42}, "Hill_bulk_and_shear_moduli_GPa": {"r²SCAN+rVV10": [154, 84]}, "gap_eV": {"r²SCAN+rVV10": 4.21, "r²SCAN": 4.2, "PBEsol": 3.66, "LDA": 3.67, "HSE06": 5.34}, "lattice_constants_A": {"r²SCAN+rVV10": [5.317, 5.175, 5.269], "r²SCAN": [5.365, 5.203, 5.261], "PBEsol": [5.326, 5.177, 5.246], "LDA": [5.265, 5.132, 5.217], "HSE06": [5.363, 5.201, 5.231]}, "what_explains_them_in_r²SCAN+rVV10": {"angles_deg": [90.0, 90.0, 98.7], "volume_per_cation_site_A3": 35.82, "density_g_per_cm3": 5.858, "by_element": {"La": {"coordination": 6.7, "bond_A": 2.366, "bader_charge_e": 2.16, "mean_born_charge_e": 4.34, "shift_against_O_pm_per_MV_per_cm": 0.63}, "Zr": {"coordination": 6.7, "bond_A": 2.145, "bader_charge_e": 2.68, "mean_born_charge_e": 5.28, "shift_against_O_pm_per_MV_per_cm": 0.6}, "O": {"coordination": 3.4, "bond_A": 2.15, "bader_charge_e": -1.34, "mean_born_charge_e": -2.64}, "F": {"coordination": 2.8, "bond_A": 2.237, "bader_charge_e": -0.8, "mean_born_charge_e": -1.57, "shift_against_O_pm_per_MV_per_cm": -0.07}}, "largest_shear_stress_that_the_held_shape_leaves_GPa": 0.9, "vacancies'_and_guest_anions'_sites": [{"what": "F", "bonded_sites": ["La", "Zr", "Zr"], "nearest_dopant_A": 2.1}, {"what": "F", "bonded_sites": ["Zr", "Zr", "Zr"], "nearest_dopant_A": 4.3}], "effective_polar_frequency_per_cm": 334, "ions'_part_of_the_permittivity_33": {"linear": 16.1, "between fields of ±1 MV/cm": 16.1}}}}, "changes": {"from": "ZrO2, stress-free", "the polar phase's mean static permittivity": {"r²SCAN+rVV10": 0.8, "r²SCAN": 0.9, "PBEsol": 0.8, "LDA": 0.9, "HSE06": 1.0, "methods_agree_on_the_sign": "yes"}, "the polar phase's e33, in C/m²": {"r²SCAN+rVV10": -0.03, "r²SCAN": -0.03, "PBEsol": 0.01, "LDA": 0.01, "HSE06": -0.01, "methods_agree_on_the_sign": "too close to tell"}, "the polar phase's d33 with its plane clamped, in pm/V": {"r²SCAN+rVV10": -0.37, "r²SCAN": -0.31, "PBEsol": -0.21, "LDA": -0.21, "HSE06": -0.25, "methods_agree_on_the_sign": "yes"}, "the tetragonal phase's mean static permittivity": {"r²SCAN+rVV10": -1.0, "r²SCAN": 0.1, "PBEsol": -0.8, "LDA": -1.7, "HSE06": 1.8, "methods_agree_on_the_sign": "no"}, "the monoclinic phase's mean static permittivity": {"r²SCAN+rVV10": 0.4, "r²SCAN": 0.6, "PBEsol": 0.4, "LDA": 0.3, "HSE06": 0.7, "methods_agree_on_the_sign": "yes"}}, "r²SCAN+rVV10_structure_of_the_polar_phase": {"cell_A": [[10.616, 0.0, 0.0], [0.0, 10.209, 0.0], [0.0, 0.0, 10.261]], "fractional_positions": {"La": "0.9940 0.0006 0.9997; 0.7608 0.4899 0.7450", "Zr": "0.9853 0.9901 0.5010; 0.0183 0.7546 0.7469; 0.0174 0.7568 0.2490; 0.9867 0.4923 0.0032; 0.9864 0.4922 0.4929; 0.0240 0.2707 0.7458; 0.0149 0.2621 0.2543; 0.7515 0.9843 0.7417; 0.7654 0.9917 0.2550; 0.7372 0.7682 0.0120; 0.7349 0.7566 0.4941; 0.7652 0.4919 0.2481; 0.7336 0.2585 0.0027; 0.7353 0.2518 0.4952; 0.4822 0.9946 0.0019; 0.4824 0.9904 0.4979; 0.5035 0.7628 0.7492; 0.5136 0.7572 0.2478; 0.4854 0.4902 0.0038; 0.4867 0.4872 0.5017; 0.5131 0.2521 0.7505; 0.5145 0.2581 0.2504; 0.2611 0.9912 0.7510; 0.2654 0.9913 0.2517; 0.2375 0.7538 0.9993; 0.2340 0.7561 0.4992; 0.2703 0.4912 0.7508; 0.2678 0.4924 0.2541; 0.2353 0.2650 0.0057; 0.2360 0.2543 0.4997", "O": "0.8522 0.8591 0.8693; 0.8845 0.8534 0.6246; 0.8668 0.8567 0.3771; 0.8761 0.8483 0.1337; 0.9438 0.5949 0.8274; 0.8256 0.5933 0.5460; 0.9378 0.5863 0.3093; 0.8136 0.5899 0.0614; 0.8814 0.3345 0.8802; 0.8927 0.3502 0.6146; 0.8626 0.3573 0.3725; 0.8841 0.3622 0.1275; 0.8128 0.0828 0.5631; 0.9329 0.0925 0.3225; 0.8071 0.0995 0.0849; 0.6063 0.8942 0.8741; 0.6301 0.8822 0.6242; 0.6129 0.8904 0.3755; 0.6329 0.8985 0.1274; 0.5780 0.6443 0.5859; 0.6841 0.6615 0.3161; 0.5693 0.6596 0.0708; 0.6063 0.3805 0.8806; 0.6261 0.3732 0.6139; 0.6154 0.3935 0.3709; 0.6339 0.3938 0.1254; 0.6860 0.1525 0.8246; 0.5704 0.1420 0.5807; 0.6771 0.1561 0.3247; 0.5616 0.1608 0.0731; 0.3633 0.8573 0.8735; 0.3827 0.8560 0.6232; 0.3630 0.8552 0.3733; 0.3885 0.8586 0.1233; 0.4415 0.5904 0.8249; 0.3235 0.5924 0.5734; 0.4354 0.5921 0.3250; 0.3219 0.5929 0.0764; 0.3641 0.3575 0.8755; 0.3851 0.3533 0.6256; 0.3662 0.3559 0.3760; 0.3840 0.3574 0.1270; 0.4254 0.0918 0.8242; 0.3177 0.0907 0.5750; 0.4313 0.0920 0.3249; 0.3130 0.0919 0.0736; 0.1227 0.8809 0.8642; 0.1355 0.8924 0.6204; 0.1139 0.8914 0.3747; 0.1455 0.8822 0.1310; 0.1912 0.6546 0.8201; 0.0713 0.6550 0.5723; 0.1824 0.6552 0.3259; 0.0677 0.6619 0.0686; 0.1219 0.3967 0.8756; 0.1386 0.3922 0.6263; 0.1179 0.3910 0.3767; 0.1374 0.4074 0.1276; 0.1680 0.1496 0.8341; 0.0710 0.1560 0.5740; 0.1825 0.1561 0.3263; 0.0738 0.1832 0.0846", "F": "0.9294 0.0877 0.7844; 0.6772 0.6780 0.8314"}}, "run_times": ["one phase's search with PET-MAD, and its r²SCAN+rVV10 relaxations in our DFT code, 6 runs (96 atoms): 446 to 2,956 s each on 8 vCPUs (Intel Xeon).", "r²SCAN+rVV10 relaxations and responses to fields and strains, for 3 phases, in our DFT code (96 atoms): 5,055 s on 16 vCPUs (Intel Xeon).", "the phases relaxed again in r²SCAN, in our DFT code, with steps from PET-MAD (96 atoms): 198 s on 8 vCPUs (Intel Xeon).", "r²SCAN relaxations and responses to fields and strains, for 3 phases, in our DFT code (96 atoms): 1,698 s on 16 vCPUs (Intel Xeon).", "the phases relaxed again in PBEsol, in our DFT code, with steps from PET-MAD (96 atoms): 318 s on 8 vCPUs (Intel Xeon).", "PBEsol relaxations and responses to fields and strains, for 3 phases, in our DFT code (96 atoms): 2,204 s on 16 vCPUs (Intel Xeon).", "the phases relaxed again in LDA, in our DFT code, with steps from PET-MAD (96 atoms): 261 s on 8 vCPUs (Intel Xeon).", "LDA relaxations and responses to fields and strains, for 3 phases, in our DFT code (96 atoms): 1,130 s on 16 vCPUs (Intel Xeon).", "HSE06 relaxations and responses to fields and strains, for 3 phases, in our DFT code (96 atoms): 18,500 s on 16 vCPUs (AMD EPYC)."]}